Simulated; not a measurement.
{"formula": "CuI", "space_group": "P6_3mc", "property": "surface energy and band edges", "of": {"face": "(1 1 -2 0)", "termination": "CuI, with CuI at 2.11 Å beneath it as cut"}, "method": {"name": "r²SCAN+rVV10 on a slab, with HSE06 for the band edges that are marked so", "program": "dft", "known_error": "In our tests on ten faces, ionisation energies were on average 0.4 eV off in HSE06 and 0.8 in r²SCAN, and up to 1.1 and 1.7 too low (MgO), and seven faces' affinities 0.3 and 0.4 eV off on average, and up to 0.9 and 1.2; the surface energy is untested."}, "notes": ["The cut breaks 7.9 Cu–I (2.59 Å) bonds per nm², for the two new faces together.", "The slab is bare and stoichiometric. A learned potential (PET-OMat) chose its cut and starting positions, from which r²SCAN+rVV10 relaxed it, with its middle held. A reconstruction may have been missed.", "The remaining notes are on the crystal's structure and ground state.", "r²SCAN binds monovalent Cu in halides too weakly against divalent Cu and the metal, by 0.3 to 0.5 eV for each Cu atom in our tests against measurement. So it makes the real CuCl, CuBr and CuI unstable, and halides with less Cu too stable.", "r²SCAN+rVV10 puts Cu's and Ag's filled d levels too high, so such a compound's gap is typically 1 to 2 eV too narrow, and can close.", "With spin–orbit coupling a gap in r²SCAN+rVV10 is usually too narrow, so it needn't be nearer the real one than the gap without."], "caution": "The crystal's structure or ground state is in some doubt; see the notes after the results.", "values": {"surface_energy_J_per_m2": 0.26, "ionisation_energy_eV": 4.75, "electron_affinity_eV": 3.02, "ionisation_energy_hse06_eV": 5.49, "electron_affinity_hse06_eV": 2.74, "gap_at_face_eV": 1.73, "tensile_surface_stress_averaged_over_directions_N_per_m": 0.1, "outer_atoms_move_out_from_slab_middle_A": {"Cu": -0.77, "I": 0.14}}, "measured": ["Measured on CuI (F-43m): electron affinity 3 eV.", "Measured on CuI (F-43m): ionisation energy 5.2 eV.", "Measured on CuI (F-43m): ionisation energy 6 eV (photoemission threshold)."], "structure": {"cell": {"a": 4.212, "c": 6.958}, "sites": [["Cu", "2b", "1/3", "2/3", 0], ["I", "2b", "1/3", "2/3", 0.3711]], "relaxed_in": "r²SCAN+rVV10", "starting_structure": "a calculated one from the Materials Project", "slab": {"atoms": 40, "thickness_A": 21.1, "surface_cell": {"a": 6.96, "b": 7.3, "gamma": 90.0}}}, "ground_state": {"method": "r²SCAN+rVV10", "program": "dft", "energy_above_hull_meV_per_atom": 28, "magnetic_order": "none"}, "notes_on_the_results": {"notes": ["The values leave out spin–orbit coupling, which takes the crystal's gap from 1.73 to 1.57 eV, and can move both band edges.", "The remaining notes are on the crystal's structure and ground state.", "Another structure of this formula, one from the Materials Project in space group P3m1, lies 14 meV per atom below the crystal."]}, "run_times": {"this_property": ["The learned potential PET-OMat, first guess at the structure, which DFT may not use (4 atoms): 15 s on 4 vCPUs (AMD EPYC).", "The learned potential PET-OMat, screening and relaxations of candidate slabs, 4 runs (at most 128 atoms): from 24 s (1 face) to 3.5 min (12 faces) on 16 vCPUs (AMD EPYC), summing to 6.8 min.", "r²SCAN+rVV10 relaxation in a fixed cell, 7 runs (cell with vacuum): from 14 s (16 atoms, 12 k-points, 5 steps) to 57 s (48 atoms, 6 k-points, 6 steps) on 16 vCPUs (AMD EPYC), summing to 3.7 min.", "r²SCAN+rVV10 single point, 12 runs: from 8 s (4 atoms, 108 k-points) to 1.8 min (4 atoms, 1,911 k-points) on 4 vCPUs (AMD EPYC), summing to 6.1 min.", "r²SCAN+rVV10 single point, 9 runs: from 19 s (40 atoms, 9 k-points, cell with vacuum) to 3.9 min (56 atoms, 52 k-points, cell with vacuum) on 16 vCPUs (AMD EPYC), summing to 9.9 min.", "r²SCAN+rVV10 single point with band energies, 3 runs (cell with vacuum): from 45 s (24 atoms, 15 k-points, bands at 26 k-points) to 93 s (48 atoms, 6 k-points, bands at 14 k-points) on 16 vCPUs (AMD EPYC), summing to 3.2 min.", "r²SCAN+rVV10 single point with band energies, 2 runs (4 atoms, bands at 1 k-point): 4 s (75 k-points) and 6 s (144 k-points) on 4 vCPUs (AMD EPYC).", "HSE06 single point (4 atoms, 144 k-points): 13 s on 16 vCPUs (AMD EPYC).", "HSE06 single point, 3 runs (cell with vacuum): from 28 s (16 atoms, 6 k-points) to 91 s (32 atoms, 4 k-points) on 16 vCPUs (AMD EPYC), summing to 2.8 min.", "Together these used 7.5 vCPU-hours.", "These runs were for 6 cuts of its faces together."]}}